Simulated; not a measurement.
{"formula": "La3PdAu2", "space_group": "Cmmm", "property": "Mössbauer parameters", "of": {"nucleus": "197Au"}, "method": {"name": "r²SCAN", "program": "dft", "known_error": "Those of linear gold(I) were 11 to 38% too small, and those of square-planar gold(III) up to 1.9 mm/s off, most of all where the measured one is near zero."}, "notes": ["Spin–orbit coupling is left out, which can move the gradients at and beside Au. In our tests it moved some heavy elements' by next to nothing, and Bi's in Bi₂Se₃ by over half.", "Where the asymmetry is near 1, the signs and Vzz's axis say little.", "The line was fitted to shifts from −1.47 to +2.45 mm/s, so one outside that range may be further off."], "caution": "Some of these results are doubtful; see the notes after them.", "values": {"sites": {"Au1": {"isomer_shift_mm_per_s": null, "quadrupole_splitting_mm_per_s": 0.58, "Vzz_1e21_V_per_m2": 4.78, "asymmetry": 0.97}, "Au2": {"isomer_shift_mm_per_s": null, "quadrupole_splitting_mm_per_s": 0.78, "Vzz_1e21_V_per_m2": 6.55, "asymmetry": 0.87, "Vzz_axis": "along a"}, "Au3": {"isomer_shift_mm_per_s": null, "quadrupole_splitting_mm_per_s": -0.2}}}, "structure": {"cell": {"a": 5.253, "b": 15.977, "c": 7.48}, "sites": [["La", "4k", 0, 0, 0.2509], ["La", "8n", 0, 0.3303, 0.2416], ["Pd", "4i", 0, 0.1515, 0], ["Au", "2b", 0.5, 0, 0], ["Au", "2c", 0.5, 0, 0.5], ["Au", "4j", 0, 0.169, 0.5]], "relaxed_in": "r²SCAN", "starting_structure": "a calculated one from the Alexandria database"}, "ground_state": {"method": "r²SCAN", "program": "dft", "energy_above_hull_meV_per_atom": 77, "magnetic_order": "none"}, "notes_on_the_results": {"notes": ["The parameters are for atoms at rest. Velocities are for the γ ray of 77.3 keV. The splitting has the sign of eQVzz, for the ground level's tabulated quadrupole moment Q of +547 mb (Stone, IAEA, INDC(NDS)-0833, 2021). A site's number counts its element's sites in the structure's order.", "At Au1 the isomer shift comes out as +6.55 mm/s.", "At Au1 the asymmetry is so near 1 that the quadrupole splitting and Vzz have no sign.", "At Au2 the isomer shift comes out as +6.78 mm/s.", "At Au3 the isomer shift comes out as +6.73 mm/s.", "At Au3, a coarser mesh of k-points changes the quadrupole splitting by 0.06 mm/s.", "So its gradient, in 10²¹ V/m², isn't given as a value: Vzz = −1.70 along a and η = 0.76.", "By Löwdin's projections in the DFT code, Au1's d orbitals hold 9.58 electrons, and dxy + dx²−y² − (dxz + dyz)/2 − dz² is −0.01, with z along the axis of Vzz; Au2's d orbitals hold 9.60 electrons, and dxy + dx²−y² − (dxz + dyz)/2 − dz² is +0.01, with z along the axis of Vzz; Au3's d orbitals hold 9.60 electrons, and dxy + dx²−y² − (dxz + dyz)/2 − dz² is 0.00, with z along the axis of Vzz. These counts move charge from anions to cations, so they compare only between sites with like neighbours, and to about 0.03 electron. A positive imbalance makes Vzz more positive, but uneven p orbitals, which aren't counted, often outweigh it.", "The isomer shift is against a source in Pt, from the density at the nucleus by a straight line that is fitted to the measured shifts of 12 sites. It misses those by nearly a fifth of their range, so the shift isn't given as a value."]}, "run_times": {"this_property": ["r²SCAN single point with electric field gradients (12 atoms, 576 k-points): 3.8 min on 4 vCPUs (Intel Xeon).", "r²SCAN single point with electric field gradients on a coarser k-mesh as a check (12 atoms, 320 k-points): 98 s on 4 vCPUs (Intel Xeon).", "r²SCAN single point (12 atoms, 320 k-points): 31 s on 16 vCPUs (Intel Xeon).", "Together these used 30 vCPU-minutes."]}}